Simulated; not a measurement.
{"material": "amorphous SiO₂/largely crystalline HfO₂ with an oxide layer of 75% Ca and 25% Ti", "family": "dipole layers between amorphous silica and largely crystalline hafnia", "design": {"dopant": "Ti", "codopant": "Ca", "share": 75}, "added_cations_1e14_per_cm2": {"Ca": 5.44, "Ti": 1.81}, "method": "Learned potentials made this structure. NEP89 quenched the two films, and PET-MAD relaxed them, and then, with every mass set to 25 u, melted the middle of the stack at 5000 K, held it at 3200 K for 4.5 ps, cooled it to 1400 K in 9 ps and then to 100 K, and relaxed it. r²SCAN at 500 eV (PAW, Γ point, dipole correction) then relaxed it for up to 12 steps, towards 0.12 eV/Å. Atoms tagged 0 stayed where the potentials put them, and those tagged 2 moved as one body. The undoped stacks' and crystalline oxides' values were calculated beforehand in the DFT code, with the same PAW files. A threshold shift is the vacuum step of a blank, which is the same stack with a layer of HfO₂, less this stack's.", "check_against_measurements": "This method missed its check: for six elements, differences between mean shifts were 0.32 V off, where 0.25 was allowed and predicting no change gives 0.44. That supports a large change's direction, and not its size. The other quantities are unchecked. No measured shift was compared for Ca. Measured with Ti alone, in other stacks: about +0.25 V for 1 nm of its oxide (Maeng et al., Applied Physics Letters 96, 082905, 2010).", "limits": "There is no silicon channel, gate metal or fixed charge, and the layer was put at the interface by hand. The potentials have no explicit long-range electrostatics. PET-MAD's energies favour large dipoles more than r²SCAN's do, so it probably exaggerates differences between layers. The slab's free faces can set its gap. The melt's height is fixed by an assumed volume for each oxide, which the added thickness mostly repeats.", "note": "This is one small glass. Its step scatters from glass to glass by 0.6 to 1.2 V, depending on the layer, so only the mean of many is a prediction. A state's shares are as the DFT code divides it among the atoms, and another division would give other shares.", "zero_of_the_shifts": "The blank only adds HfO₂ to HfO₂, which should shift nothing, yet its vacuum step lies 0.26 ± 0.05 V from that of the stack with no layer, for an unknown cause. So the zero of these shifts is unsure by about that much, and those from the blank were mostly more negative than the measured ones.", "threshold_shift_of_all_cells_V": {"mean": -0.563, "standard_error": 0.072, "cells": 128, "mean_from_the_stack_with_no_layer": -0.298}, "r2SCAN": {"vacuum_step_hafnia_less_silica_eV": -1.425, "slab_gap_eV": 3.045, "highest_filled_state_shares": {"O": 0.94, "Si": 0.03, "Hf": 0.0, "Ca": 0.03, "Ti": 0.0}, "lowest_empty_state_shares": {"O": 0.2, "Si": 0.01, "Hf": 0.02, "Ca": 0.0, "Ti": 0.76}, "threshold_shift_V": -0.96, "largest_force_left_eV_per_angstrom": 0.409, "dopants": {"Ca": {"effective_coordination_number": 5.07, "oxygen_bond_angstrom": 2.341, "share_of_its_oxygens_on_Si": 0.71, "share_of_its_oxygens_on_Hf": 0.42}, "Ti": {"effective_coordination_number": 4.05, "oxygen_bond_angstrom": 1.848, "share_of_its_oxygens_on_Si": 0.38, "share_of_its_oxygens_on_Hf": 0.62}}, "Si_O_Si_bridges": 38, "oxygens_on_one_Si": 19, "O_O_bonds": 0}, "structure_from_the_learned_potentials": {"cell_angstrom": [10.5, 10.5, 29.0], "elements": "O Si Si Si O O O Si O O O Si Si O Si O Si Si Si O Si O O Si O O O Si Si O O O O O Si O O Si O O Si O O O O Si O O Si O O O O Si O Si O O O Si Si O O Si O O O O O O O O Hf O O Hf O O O O Hf O O Hf Hf O Hf O O O Hf O Hf O O O O O Hf O Hf O O O Hf O O Hf O O Hf Hf O O Hf O O O O Hf Hf O O O O Hf O Hf O O Hf O O O Hf O O O Hf O Hf O O Hf O O Ca Ca Ti O Ca O O O O Ca Ca Ti O O Ca O", "tags": "111000111110010001101110010110011100010110000011001010110000011100100001212122111212211222111112212121112212111121222211221111222212112222221121111111111111111111", "positions_angstrom": [[2.965, 3.79, 12.338], [4.339, 3.761, 11.638], [6.34, 7.444, 9.381], [1.159, 3.825, 6.141], [6.919, 7.622, 6.156], [6.469, 1.469, 6.378], [10.18, 3.929, 9.968], [9.527, 2.624, 10.743], [6.397, 0.202, 13.748], [7.766, 10.469, 11.37], [6.807, 8.388, 12.655], [8.874, 3.632, 6.466], [10.361, 4.846, 8.641], [9.765, 3.744, 17.612], [3.841, 4.795, 5.944], [1.033, 4.197, 7.727], [7.846, 0.888, 7.055], [7.28, 0.979, 10.159], [4.656, 10.027, 10.076], [4.77, 3.497, 5.546], [6.777, 6.758, 12.378], [10.085, 1.168, 10.234], [2.333, 8.9, 13.112], [8.081, 8.376, 7.04], [1.217, 0.791, 8.377], [7.958, 6.032, 13.134], [1.856, 8.238, 7.558], [9.596, 3.217, 15.999], [0.504, 10.494, 9.581], [8.982, 2.022, 6.76], [10.392, 9.069, 9.01], [5.758, 3.641, 12.243], [5.442, 8.614, 10.054], [5.382, 6.307, 13.217], [2.26, 1.358, 7.275], [3.602, 4.779, 7.544], [3.718, 9.927, 8.768], [7.508, 9.878, 12.874], [2.317, 4.683, 5.352], [7.89, 2.456, 10.506], [4.276, 0.684, 16.202], [7.567, 8.204, 8.6], [1.594, 2.268, 6.126], [10.159, 4.002, 5.514], [4.715, 6.122, 5.623], [6.066, 3.047, 6.429], [3.98, 4.446, 14.949], [5.658, 0.815, 10.065], [0.318, 7.854, 8.034], [0.245, 6.421, 8.807], [1.483, 9.945, 10.716], [8.157, 9.908, 6.499], [5.758, 1.412, 16.074], [4.162, 3.597, 8.486], [9.724, 2.907, 12.299], [4.903, 5.793, 14.751], [7.372, 3.883, 5.904], [3.384, 2.216, 8.087], [7.768, 0.681, 8.641], [3.17, 9.232, 7.392], [5.41, 7.195, 6.633], [4.173, 3.946, 10.042], [6.694, 6.552, 10.726], [2.311, 10.128, 12.086], [5.585, 6.609, 8.148], [2.811, 0.039, 6.498], [3.893, 10.164, 11.504], [9.612, 7.793, 6.913], [8.996, 4.578, 7.789], [4.389, 8.449, 6.701], [5.712, 3.369, 8.001], [9.937, 6.951, 17.86], [4.293, 0.039, 23.219], [3.785, 10.028, 15.264], [5.765, 0.04, 21.834], [3.208, 0.072, 19.496], [3.0, 8.796, 23.591], [8.285, 7.038, 21.64], [8.681, 9.87, 14.007], [9.718, 8.718, 19.802], [3.237, 3.546, 19.572], [8.288, 3.539, 21.641], [1.945, 3.612, 18.016], [4.293, 3.54, 23.222], [6.877, 5.292, 22.126], [9.812, 10.224, 17.769], [0.666, 5.298, 18.313], [5.76, 7.04, 21.832], [0.194, 1.789, 23.642], [0.193, 8.791, 23.645], [5.978, 1.854, 18.258], [9.686, 5.206, 19.728], [8.511, 3.508, 19.499], [7.113, 1.827, 19.973], [1.994, 7.02, 18.264], [3.04, 0.04, 21.634], [5.441, 8.788, 23.647], [1.957, 10.332, 17.975], [9.545, 3.539, 23.222], [4.447, 3.757, 17.606], [1.626, 5.294, 22.12], [4.46, 1.877, 19.555], [4.507, 8.886, 19.62], [4.575, 0.099, 17.748], [1.63, 1.791, 22.119], [0.509, 7.043, 21.829], [7.19, 6.977, 17.944], [6.88, 1.79, 22.127], [7.17, 0.188, 17.982], [9.586, 1.805, 19.56], [7.463, 0.218, 15.553], [8.561, 7.002, 19.505], [5.765, 3.54, 21.835], [7.124, 5.332, 19.916], [1.629, 8.792, 22.118], [0.514, 0.041, 21.828], [0.191, 5.291, 23.645], [5.438, 5.291, 23.648], [6.718, 8.952, 16.143], [5.88, 5.365, 18.119], [9.543, 7.04, 23.222], [8.291, 0.034, 21.642], [1.87, 5.215, 20.004], [1.994, 1.793, 19.987], [8.985, 4.43, 15.152], [8.631, 0.009, 19.457], [3.038, 3.542, 21.638], [9.548, 0.037, 23.221], [8.251, 5.292, 23.596], [8.254, 1.792, 23.597], [0.626, 8.776, 18.27], [2.998, 5.296, 23.591], [7.179, 8.766, 19.813], [7.021, 3.595, 18.03], [6.878, 8.79, 22.125], [3.033, 7.049, 21.636], [0.512, 3.542, 21.83], [3.001, 1.793, 23.59], [4.29, 7.042, 23.22], [5.441, 1.79, 23.648], [3.454, 7.16, 19.622], [1.942, 8.816, 20.008], [8.251, 8.789, 23.598], [6.011, 8.765, 18.064], [0.619, 2.738, 15.604], [4.456, 5.328, 19.62], [1.539, 10.153, 14.853], [1.208, 2.956, 13.332], [2.634, 7.086, 16.421], [8.635, 1.88, 15.889], [4.564, 8.83, 13.616], [6.105, 5.63, 15.831], [3.131, 1.861, 16.157], [4.543, 7.143, 17.734], [3.914, 7.062, 15.072], [8.188, 6.519, 15.545], [7.82, 3.757, 13.224], [3.038, 3.705, 16.361], [1.884, 5.419, 16.321], [1.361, 8.295, 16.193], [0.67, 1.676, 17.955], [1.847, 0.904, 12.939]]}, "structure_after_r2SCAN": {"cell_angstrom": [10.5, 10.5, 29.0], "elements": "O Si Si Si O O O Si O O O Si Si O Si O Si Si Si O Si O O Si O O O Si Si O O O O O Si O O Si O O Si O O O O Si O O Si O O O O Si O Si O O O Si Si O O Si O O O O O O O O Hf O O Hf O O O O Hf O O Hf Hf O Hf O O O Hf O Hf O O O O O Hf O Hf O O O Hf O O Hf O O Hf Hf O O Hf O O O O Hf Hf O O O O Hf O Hf O O Hf O O O Hf O O O Hf O Hf O O Hf O O Ca Ca Ti O Ca O O O O Ca Ca Ti O O Ca O", "tags": "111000111110010001101110010110011100010110000011001010110000011100100001212122111212211222111112212121112212111121222211221111222212112222221121111111111111111111", "positions_angstrom": [[2.882, 4.23, 12.265], [4.26, 3.914, 11.646], [6.339, 7.446, 9.35], [1.159, 3.825, 6.141], [6.919, 7.622, 6.156], [6.469, 1.469, 6.378], [10.171, 3.943, 9.976], [9.479, 2.634, 10.714], [6.492, 0.216, 13.524], [7.85, 10.436, 11.218], [6.934, 8.369, 12.519], [8.874, 3.632, 6.466], [10.361, 4.846, 8.641], [9.928, 3.757, 17.3], [3.841, 4.795, 5.944], [1.033, 4.197, 7.727], [7.846, 0.888, 7.055], [7.265, 0.999, 10.125], [4.67, 10.022, 10.053], [4.77, 3.497, 5.546], [6.818, 6.754, 12.249], [10.055, 1.2, 10.181], [2.285, 9.021, 13.105], [8.081, 8.376, 7.04], [1.217, 0.791, 8.377], [7.942, 5.961, 13.007], [1.856, 8.238, 7.558], [9.704, 3.252, 15.693], [0.478, 10.509, 9.567], [8.982, 2.022, 6.76], [10.392, 9.069, 9.01], [5.641, 3.669, 12.302], [5.448, 8.604, 10.054], [5.364, 6.439, 13.034], [2.26, 1.358, 7.275], [3.602, 4.779, 7.544], [3.718, 9.927, 8.768], [7.609, 9.859, 12.712], [2.317, 4.683, 5.352], [7.842, 2.486, 10.475], [4.424, 0.744, 15.879], [7.567, 8.204, 8.6], [1.594, 2.268, 6.126], [10.159, 4.002, 5.514], [4.715, 6.122, 5.623], [6.066, 3.047, 6.429], [4.049, 4.551, 14.702], [5.651, 0.817, 10.056], [0.318, 7.854, 8.034], [0.245, 6.421, 8.807], [1.447, 9.975, 10.71], [8.157, 9.908, 6.499], [5.874, 1.499, 15.725], [4.162, 3.597, 8.486], [9.648, 2.878, 12.275], [4.944, 5.904, 14.558], [7.372, 3.883, 5.904], [3.384, 2.216, 8.087], [7.768, 0.681, 8.641], [3.17, 9.232, 7.392], [5.41, 7.195, 6.633], [4.155, 3.917, 10.041], [6.719, 6.506, 10.627], [2.311, 10.207, 12.04], [5.585, 6.609, 8.148], [2.811, 0.039, 6.498], [3.884, 10.146, 11.459], [9.612, 7.793, 6.913], [8.996, 4.578, 7.789], [4.389, 8.449, 6.701], [5.712, 3.369, 8.001], [10.153, 7.013, 17.542], [4.462, 0.115, 22.813], [3.86, 10.093, 14.998], [5.935, 0.116, 21.428], [3.351, 0.115, 19.089], [3.17, 8.872, 23.185], [8.455, 7.114, 21.233], [8.793, 9.877, 13.826], [9.868, 8.826, 19.383], [3.439, 3.606, 19.192], [8.458, 3.615, 21.234], [2.113, 3.721, 17.649], [4.463, 3.615, 22.815], [7.047, 5.368, 21.719], [9.946, 10.342, 17.354], [0.792, 5.357, 17.922], [5.93, 7.116, 21.425], [0.364, 1.865, 23.236], [0.363, 8.866, 23.238], [6.125, 1.952, 17.888], [9.853, 5.259, 19.363], [8.68, 3.562, 19.121], [7.277, 1.887, 19.585], [2.266, 7.105, 17.558], [3.209, 0.116, 21.227], [5.61, 8.864, 23.241], [2.105, 10.385, 17.516], [9.714, 3.615, 22.816], [4.611, 3.78, 17.264], [1.796, 5.37, 21.714], [4.621, 1.94, 19.209], [4.612, 8.974, 19.272], [4.732, 0.187, 17.418], [1.8, 1.867, 21.712], [0.679, 7.119, 21.423], [7.488, 7.018, 17.549], [7.05, 1.865, 21.721], [7.342, 0.3, 17.582], [9.756, 1.862, 19.222], [7.592, 0.268, 15.314], [8.759, 7.07, 19.137], [5.934, 3.616, 21.428], [7.3, 5.412, 19.548], [1.799, 8.868, 21.711], [0.684, 0.117, 21.422], [0.361, 5.367, 23.238], [5.608, 5.367, 23.241], [6.782, 8.993, 15.83], [6.08, 5.444, 17.815], [9.712, 7.116, 22.815], [8.461, 0.109, 21.235], [2.045, 5.426, 19.559], [2.145, 1.854, 19.581], [9.203, 4.541, 14.899], [8.774, 0.102, 19.066], [3.207, 3.618, 21.231], [9.717, 0.113, 22.814], [8.421, 5.368, 23.189], [8.424, 1.868, 23.19], [0.741, 8.863, 17.833], [3.167, 5.372, 23.184], [7.341, 8.84, 19.454], [7.21, 3.651, 17.66], [7.048, 8.866, 21.718], [3.203, 7.125, 21.229], [0.682, 3.618, 21.423], [3.171, 1.869, 23.184], [4.46, 7.118, 22.814], [5.611, 1.865, 23.241], [3.576, 7.195, 19.166], [2.067, 8.818, 19.551], [8.421, 8.865, 23.191], [6.166, 8.785, 17.755], [0.667, 2.601, 15.322], [4.61, 5.332, 19.297], [1.578, 10.478, 14.783], [1.178, 3.133, 13.121], [2.189, 7.07, 15.668], [8.61, 2.044, 15.506], [4.613, 8.866, 13.409], [6.194, 5.713, 15.561], [3.26, 1.916, 15.835], [4.965, 7.157, 17.627], [3.909, 7.137, 14.934], [8.337, 6.632, 15.252], [7.746, 3.687, 13.253], [3.161, 3.718, 16.049], [1.619, 5.36, 15.776], [1.018, 8.418, 15.69], [0.827, 1.757, 17.637], [1.952, 1.083, 12.778]]}, "run_times": ["melt and quench of 2 cells with the learned potential PET-MAD, 64 runs (162 atoms): 3,599 to 6,695 s each on 4 vCPUs (AMD EPYC, Intel Xeon).", "r²SCAN relaxation, 128 runs (162 atoms): 122 to 796 s each on 16 vCPUs (AMD EPYC, Intel Xeon).", "HSE06 single point, 4 runs (162 atoms): 448 to 781 s each on 16 vCPUs (AMD EPYC, Intel Xeon)."]}